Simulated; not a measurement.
{"formula": "CsW2O2F9", "space_group": "P2/c", "property": "electric field gradients and quadrupole couplings", "method": {"name": "r²SCAN", "program": "dft", "known_error": "In our tests on 74 crystals, 83 quadrupole couplings of various elements lay typically 10% from the measured ones, and within 25% four times in five, though small ones can be far off."}, "notes": ["The gradients are for atoms at rest. Vzz is the tensor's principal value of largest size. A coupling is the size of eQVzz/h, for the isotope's tabulated quadrupole moment Q (Stone, IAEA, INDC(NDS)-0833, 2021). A site's number counts its element's sites in the structure's order.", "Spin–orbit coupling is left out, which can move the gradients at and beside W. In our tests it moved some heavy elements' by next to nothing, and Bi's in Bi₂Se₃ by over half.", "We haven't compared a gradient at W with measurement, so the known error doesn't cover it.", "The remaining notes are on the crystal's structure and ground state.", "In a wide-gap oxide of Ti, V, Nb, Ta, Mo or W, the gap in r²SCAN is typically 0 to 15% below the measured edge of absorption, by our tests."], "structure": {"cell": {"a": 6.085, "b": 5.627, "c": 14.602, "beta": 109.41}, "sites": [["Cs", "2e", 0, 0.2074, 0.25], ["W", "4g", 0.3536, 0.2423, 0.6021], ["O", "4g", 0.2373, 0.3425, 0.4873], ["F", "2f", 0.5, 0.8877, 0.25], ["F", "4g", 0.1224, 0.34, 0.6525], ["F", "4g", 0.2187, 0.0595, 0.0869], ["F", "4g", 0.3731, 0.1054, 0.9048], ["F", "4g", 0.4739, 0.4892, 0.3418]], "relaxed_in": "r²SCAN", "starting_structure": "a calculated one from the Open Quantum Materials Database"}, "values": {"sites": {"Cs": {"Vzz_1e21_V_per_m2": -2.93, "asymmetry": 0.02, "isotope": "133Cs", "quadrupole_coupling_size_MHz": 0.243, "highest_NQR_line_MHz": 0.052}, "W": {"Vzz_1e21_V_per_m2": 1.69, "asymmetry": 0.74}, "O": {"Vzz_1e21_V_per_m2": -4.78, "asymmetry": 0.06, "Vzz_axis": "towards a neighbouring W", "isotope": "17O", "quadrupole_coupling_size_MHz": 2.96, "highest_NQR_line_MHz": 0.887}, "F1": {"Vzz_1e21_V_per_m2": 8.6, "asymmetry": 0.21}, "F2": {"Vzz_1e21_V_per_m2": 7.58, "asymmetry": 0.53}, "F3": {"Vzz_1e21_V_per_m2": 7.1, "asymmetry": 0.52}, "F4": {"Vzz_1e21_V_per_m2": 7.34, "asymmetry": 0.45}, "F5": {"Vzz_1e21_V_per_m2": 7.44, "asymmetry": 0.55}}}, "ground_state": {"method": "r²SCAN", "program": "dft", "energy_above_hull_meV_per_atom": 0, "magnetic_order": "none"}, "notes_on_the_results": {"notes": ["Among the atoms of O, Vzz lies along 2 different directions.", "By Löwdin's projections, O's p orbital along the axis of Vzz holds 1.58 electrons, and the two across it 1.50 each on average. These counts move charge from anions to cations, so they compare only between sites with like neighbours, and to about 0.03 electron. In our tests an imbalance of under 0.2 electron followed the gradient poorly."]}, "run_times": {"this_property": ["r²SCAN single point with electric field gradients (28 atoms, 100 k-points): 10 s on 16 vCPUs (AMD EPYC).", "r²SCAN single point (28 atoms, 100 k-points): 27 s on 16 vCPUs (Intel Xeon).", "Together these used 9.9 vCPU-minutes."]}}